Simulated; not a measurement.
{"formula": "Li2NpMo2O10", "space_group": "P-1", "property": "electric field gradients and quadrupole couplings", "method": {"name": "r²SCAN+U (U = 1 eV on Np and 2.7 eV on Mo)", "program": "dft", "known_error": "In our tests on 74 crystals, none a known magnet or with a U, 83 quadrupole couplings lay typically 10% from the measured ones, but small ones can be far off, and in four salts with nearly degenerate d orbitals Fe's Mössbauer splittings were mostly 1.6 to 3 times too large."}, "notes": ["The gradients are for atoms at rest. Vzz is the tensor's principal value of largest size. A coupling is the size of eQVzz/h, for the isotope's tabulated quadrupole moment Q (Stone, IAEA, INDC(NDS)-0833, 2021). A site's number counts its element's sites in the structure's order.", "Spin–orbit coupling is left out, which can move the gradients at and beside Np. In our tests it moved some heavy elements' by next to nothing, and Bi's in Bi₂Se₃ by over half.", "The gradients are those of the magnetic state, whose order, uneven filling of the orbitals or slight distortion can give a site a gradient or an asymmetry that the structure's symmetry forbids. Where it makes a site's atoms differ, the largest is given. An NQR line leaves out the hyperfine field of that order, which would split it.", "The remaining notes are on the crystal's structure and ground state.", "The ground state's moments on neptunium are the spins alone, without the orbital moments that spin–orbit coupling brings. The real moments on neptunium, and their order, may be quite different, or they may vanish.", "With spin–orbit coupling a gap in r²SCAN+U is usually too narrow, so it needn't be nearer the real one than the gap without.", "r²SCAN+U can choose the wrong magnetic order, or give one to a crystal that really has none."], "caution": "Some of these results are doubtful; see the notes after them.", "values": {"sites": {"Li": {"Vzz_1e21_V_per_m2": -0.053, "asymmetry": 0.67, "Vzz_axis": "at 39° to its shortest bond (to O)", "isotope": "7Li", "quadrupole_coupling_size_MHz": 0.051, "highest_NQR_line_MHz": 0.027}, "Np": {"Vzz_1e21_V_per_m2": null}, "Mo": {"Vzz_1e21_V_per_m2": 3.37, "asymmetry": 0.79, "isotope": "95Mo", "quadrupole_coupling_size_MHz": 1.79, "highest_NQR_line_MHz": 0.491}, "O1": {"Vzz_1e21_V_per_m2": 3.82, "asymmetry": 0.38, "isotope": "17O", "quadrupole_coupling_size_MHz": 2.37, "highest_NQR_line_MHz": 0.691}, "O2": {"Vzz_1e21_V_per_m2": 2.93, "asymmetry": 0.42, "isotope": "17O", "quadrupole_coupling_size_MHz": 1.81, "highest_NQR_line_MHz": 0.526}, "O3": {"Vzz_1e21_V_per_m2": 1.83, "asymmetry": 1.0, "isotope": "17O", "quadrupole_coupling_size_MHz": 1.14, "highest_NQR_line_MHz": 0.301}, "O4": {"Vzz_1e21_V_per_m2": 1.88, "asymmetry": 0.7, "isotope": "17O", "quadrupole_coupling_size_MHz": 1.17, "highest_NQR_line_MHz": 0.324}, "O5": {"Vzz_1e21_V_per_m2": 3.13, "asymmetry": 0.08, "isotope": "17O", "quadrupole_coupling_size_MHz": 1.94, "highest_NQR_line_MHz": 0.581}}}, "structure": {"cell": {"a": 5.374, "b": 5.769, "c": 8.237, "alpha": 107.82, "beta": 100.82, "gamma": 104.45}, "sites": [["Li", "2i", 0.4748, 0.2148, 0.4281], ["Np", "1a", 0, 0, 0], ["Mo", "2i", 0.0819, 0.3459, 0.696], ["O", "2i", 0.0193, 0.6245, 0.8237], ["O", "2i", 0.2116, 0.207, 0.8462], ["O", "2i", 0.2209, 0.8754, 0.4558], ["O", "2i", 0.3066, 0.4359, 0.5807], ["O", "2i", 0.3067, 0.0555, 0.1561]], "relaxed_in": "r²SCAN+U (U = 1 eV on Np and 2.7 eV on Mo)", "starting_structure": "a guess, made by putting other elements into another crystal's structure, and relaxing or resizing it with learned potentials"}, "ground_state": {"method": "r²SCAN+U", "program": "dft", "energy_above_hull_meV_per_atom": 0, "magnetic_order": "ferromagnetic", "kind_of_order_is_decided_in_this_method": false}, "notes_on_the_results": {"notes": ["In 10²¹ V/m², Vzz comes out as +103 (asymmetry 0.05) at Np. That isn't given as a value, since the f shell may be partly filled, and this calculation can't be relied on for which of its orbitals are filled.", "Where the asymmetry is near 1, Vzz's sign and axis say little.", "The remaining notes are on the crystal's structure and ground state.", "The magnetic order is undecided, since the lowest states are too close to rank with confidence.", "The gap depends on the order: in r²SCAN+U and on the same k-points, another state, with opposed spins and no net moment, has a gap that is 0.09 eV wider.", "The electrons with a U may settle in several states, and this is the lowest that a search found in this cell."]}, "run_times": {"this_property": ["r²SCAN+U single point with electric field gradients (15 atoms, 192 k-points, spin-polarised): 23 s on 16 vCPUs (AMD EPYC)."]}}